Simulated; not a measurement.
{"step": "cyclo[CCHCHCHCHCH]* → CHCHCHCHCCH*", "face": "Cu(111)", "about": "Part of a network of reactions for the thermal atomic layer deposition of Cu on itself. The slab was cut from the crystal at rev-vdW-DF2's lattice (a = 3.608 Å), and is 6.2 Å thick, with its lowest 50% of atoms held. In rev-vdW-DF2's tests of this slab with Cl, CO and an adatom, a finer k-mesh than the energies' moved an energy of adsorption by up to 0.02 eV (1.4%), a wider cell (where the site was the same) by 0.03 eV (2.2%), and more held layers by 0.04 eV (3.0%), where the percentages are of those energies' mean size.", "method": "Plane-wave PAW DFT in our DFT code. rev-vdW-DF2 made the structures and vibrations, from starts that learned potentials proposed, and r²SCAN+rVV10, optB88-vdW and RPBE are single points on those structures. optB88-vdW is close kin to rev-vdW-DF2, so their agreement shows little, and RPBE has no dispersion, so it binds large fragments too weakly. A star marks what is adsorbed. Each fragment is alone in its cell on a clean face, where a film that grows is crowded and rough. Energies are electronic, with no zero-point energy unless they say so. The slab is Cu64, with its lowest 32 atoms held, in a cell of 0.90 nm² by 22.5 Å, with a dipole correction. Its k-mesh is 2×2 shifted for structures and 4×4 shifted for energies, which are extrapolated from a Gaussian smearing of 0.2 eV. Each energy had a search for lower electronic states. rev-vdW-DF2's also tested for a magnet, and the other methods have spin only where it found one. Wavenumbers are with the slab held still, so by the reduced mass the stretch of a bond to one of its atoms is too low, by up to about half where that atom is much the lighter. Reactants and products are each at their lowest found, and apart, from runs that aren't among those timed here. Atoms count as bonded within 1.22 times the sum of their covalent radii plus 0.1 Å, and hollows of different stacking aren't told apart.", "search": "The learned potential PET-MAD began 18 scans and 40 guesses with the bonds half made, and refined the lowest, which it also tried at 24 other places. Another learned potential climbed from 32 copies of the lowest tops. DFT tried 2 of the lowest paths, and a lower one may exist. Moves between sites and conformers are taken to be faster than the step. One calculator jumped between all these structures, which is the likely cause of any warning on its trajectory's energy.", "known_errors": ["Against 15 barriers of small molecules on Ru, Rh, Ir and NiAl, derived from measurements (three are those of functionals that match molecular beams, one of them RPBE), the mean absolute error was 0.41 eV (46% of the mean size) in rev-vdW-DF2, 0.50 (55%) in r²SCAN+rVV10, 0.35 (39%) in optB88-vdW and 0.16 (18%) in RPBE. On average rev-vdW-DF2 put the 7 from the gas 0.56 eV (77%) too low, the 5 splittings on the surface 0.29 eV (31%) too low and the 3 recombinations 0.28 eV (22%) too high. In rev-vdW-DF2, 29 differences between them of over 0.2 eV (0.87 on average) were 58% off, and 86% had the right sign. So rev-vdW-DF2 missed our pass mark (0.2 eV and 25%, with differences under 50% off and 85% right in sign). RPBE met it. Trends between faces are barely tested. No measured case had a halogen, a precursor or a large ligand, or was on Mo or a silicide.", "A random 162 steps were searched again on PET-MAD alone, about three times as hard and from another seed. In rev-vdW-DF2 its top was over 0.1 eV lower (about 14% of a typical barrier) in 24, and that much higher in 11. Only 10 of the lower ones were converged saddles that lead to the products, and those were at most 0.5 eV lower.", "As a test of the program alone, VASP made r²SCAN+rVV10 single points on the same structures for 1099 steps of smaller fragments without spin. Its barriers differed from our DFT code's by a mean 0.004 eV (0.6% of their mean size), and by at most 0.03."], "outcome": "The top is a saddle that was converged on DFT's forces, with a negative curvature along its mode. DFT relaxations from its two sides gave the structures before and after it. Those could stop at 0.05 eV/Å, so either may be a shelf and no true minimum.", "top_above_the_reactants_eV": {"rev-vdW-DF2": 2.49, "r²SCAN+rVV10": 2.32, "optB88-vdW": 2.64, "RPBE": 2.95, "range": "0.63 eV, 24% of their mean size (0.32 eV without RPBE)"}, "reaction_energy_eV": {"rev-vdW-DF2": 1.66, "r²SCAN+rVV10": 1.33, "optB88-vdW": 1.86, "RPBE": 2.14, "range": "0.81 eV, 46% of their mean size (0.53 eV without RPBE)", "signs": "agree"}, "rates": {"about": "By transition-state theory, at kT/h over the highest in free energy of the top and the two sides, with no tunnelling, diffusion or count of equivalent paths. Where two fragments meet, a constant is per site, and is to be multiplied by both coverages. The adsorbate's atoms vibrate harmonically on a rigid slab, with imaginary modes and those under 50 cm⁻¹ raised to that, which understates the entropy of what is loosely bound.", "°C": [200, 300, 400], "forward": {"rev-vdW-DF2_zero_point_change_to_the_top_eV": -0.17, "rev-vdW-DF2_prefactor_over_the_top_at_300_°C_per_s": "2.2e+12", "log10_rate_constant_per_s": {"rev-vdW-DF2": [-12.5, -8.0, -4.9], "r²SCAN+rVV10": [-10.7, -6.6, -3.7], "optB88-vdW": [-14.1, -9.4, -6.1], "RPBE": [-17.4, -12.1, -8.4], "range": [6.7, 5.5, 4.7], "range_without_RPBE": [3.4, 2.8, 2.4]}}, "backward": {"rev-vdW-DF2_zero_point_change_to_the_top_eV": 0.02, "rev-vdW-DF2_prefactor_over_the_top_at_300_°C_per_s": "1.0e+13", "log10_rate_constant_per_s": {"rev-vdW-DF2": [3.9, 5.5, 6.6], "r²SCAN+rVV10": [2.2, 4.1, 5.5], "optB88-vdW": [4.5, 6.0, 7.0], "RPBE": [4.1, 5.7, 6.8], "range": [2.3, 1.9, 1.5], "range_without_RPBE": [2.3, 1.9, 1.5]}}}, "in_rev-vdW-DF2": {"apart": {"cyclo[CCHCHCHCHCH]*": "C to 1 Cu (×3)", "CHCHCHCHCCH*": "C to 3 Cu (×3); C to 1 Cu (×3)"}, "along_the_path": {"before": {"eV_against_the_top_on_the_structures_mesh": -2.49, "parting_C2–C4_Å": 1.4, "bonded": "C to 1 Cu (×3)"}, "top": {"eV_against_the_top_on_the_structures_mesh": 0.0, "parting_C2–C4_Å": 2.22, "bonded": "C to 1 Cu (×4); C to 2 Cu; C to 3 Cu"}, "after": {"eV_against_the_top_on_the_structures_mesh": -0.75, "parting_C2–C4_Å": 3.49, "bonded": "C to 3 Cu (×3)"}}, "at_the_top": {"bonds_to_the_slab_Å": {"C1–Cu(s)": [2.04], "C2–Cu(s)": [1.99, 2.33], "C4–Cu(s)": [2.0, 2.22, 2.36], "C6–Cu(s)": [2.21], "C8–Cu(s)": [2.31], "C10–Cu(s)": [2.12]}, "own_bonds_Å": {"C1–C2": 1.36, "C4–C6": 1.41, "C6–C8": 1.44, "C1–C10": 1.41, "C8–C10": 1.44}, "bader_charge_e": -0.8, "bader_charges_e": {"C1": -0.21, "C2": -0.26, "C4": -0.33, "C6": -0.07, "C8": -0.1, "C10": -0.08}, "work_function_eV": {"clean": 5.02, "with_it": 4.29}, "d_band_centre_of_the_bonded_atoms_when_clean_eV": -2.44, "largest_move_of_a_slab_atom_Å": 0.17, "wavenumbers_cm-1": "361i 75 95 154 195 279 320 359 413 429 466 532 692 717 770 789 836 871 887 958 998 1080 1139 1216 1306 1365 1398 1471 2922 2998 3026 3051 3052", "structure_Å": "C1 0.00 0.00 1.98; C2 -0.33 1.29 1.74; H3 -1.02 1.90 2.34; C4 1.55 2.48 1.66; H5 1.49 3.48 2.12; C6 2.51 1.62 2.23; H7 3.28 2.05 2.88; C8 2.48 0.18 2.18; H9 3.36 -0.34 2.57; C10 1.27 -0.60 2.09; H11 1.35 -1.66 2.32; Cu(s) -0.86 -0.34 0.16; Cu(s) 0.44 2.01 0.06; Cu(s) 3.05 1.94 0.11; Cu(s) 1.77 4.15 0.01; Cu(s) 1.83 -0.41 0.04"}}, "run_times": ["a search for a fragment's poses with the learned potential PET-MAD (75 atoms): 1,006 s on 16 vCPUs (Intel Xeon).", "a search for a step's saddles with the learned potential PET-MAD (75 atoms): 518 s on 16 vCPUs (AMD EPYC).", "rev-vdW-DF2 search for a saddle and its ends in our DFT code, with the learned potential PET-MAD choosing the steps, 2 runs (75 atoms): 362 to 518 s each on 16 vCPUs (AMD EPYC).", "rev-vdW-DF2 relaxation of a slab in our DFT code (64 atoms): 33 s on 16 vCPUs (AMD EPYC).", "rev-vdW-DF2 single point on a slab in our DFT code, with a search for lower electronic states, 3 runs (64 to 75 atoms): 61 to 404 s each on 16 vCPUs (AMD EPYC, Intel Xeon).", "r²SCAN+rVV10 single point on a slab in our DFT code, with a search for lower electronic states, 2 runs (64 to 75 atoms): 156 to 187 s each on 16 vCPUs (AMD EPYC).", "optB88-vdW single point on a slab in our DFT code, with a search for lower electronic states, 2 runs (64 to 75 atoms): 51 to 114 s each on 16 vCPUs (AMD EPYC, Intel Xeon).", "RPBE single point on a slab in our DFT code, with a search for lower electronic states, 2 runs (64 to 75 atoms): 42 to 58 s each on 16 vCPUs (AMD EPYC).", "searches for saddles and their ends with a learned potential, and not DFT (75 atoms): 25 s on one shared H100.", "rev-vdW-DF2 force constants of an adsorbate by finite differences in our DFT code, 2 runs (75 atoms): 503 to 864 s each on 16 vCPUs (AMD EPYC, Intel Xeon)."]}